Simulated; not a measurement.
{"formula": "Hf2ZrCo4Si4", "space_group": "Immm", "property": "Bader charges", "method": {"name": "r²SCAN, with Bader's analysis of the density", "program": "our DFT code", "known_error": "In our tests on over 100 crystals, our DFT code's and VASP's mean charges of an element differed by 0.01 e in the median, and by about 0.3 e at most, in perchlorates, where our DFT code's match a calculation with all the electrons."}, "notes": ["Sites are numbered by element in the order of the structure's list, and are given only where an element's atoms differ by 0.05 e or more.", "A Bader charge is not an oxidation state: in a salt it's usually smaller, and in an alloy it also counts how the atoms share the space.", "Our own script averages the atoms' charges, and gives any maximum of the density on a bond between two like atoms of a non-metal or metalloid to those atoms.", "Electrons between the atoms, as in an electride, count as an atom's unless the density has a maximum there.", "The values leave out spin–orbit coupling.", "The remaining notes are on the crystal's structure and ground state.", "r²SCAN puts the magnetic metals Cr, Fe and Co too low in energy beside many of their compounds, so one that has been made can seem unstable, most of all where that element is among its competing phases.", "r²SCAN can give a metal moments that are too large, or that the real one lacks, and can choose the wrong order."], "structure": {"cell": {"a": 3.777, "b": 6.399, "c": 12.583}, "sites": [["Hf", "4i", 0, 0, 0.3718], ["Zr", "2b", 0, 0.5, 0.5], ["Co", "8l", 0, 0.1983, 0.1763], ["Si", "4g", 0, 0.3058, 0], ["Si", "4j", 0.5, 0, 0.2171]], "relaxed_in": "r²SCAN", "starting_structure": "a calculated one from the Open Quantum Materials Database"}, "values": {"mean_charges_e": {"Hf": 1.66, "Zr": 1.55, "Co": -0.59, "Si": -0.62}, "charges_of_unlike_sites_e": {"Si1": -0.99, "Si2": -0.25}, "mean_basin_volumes_Å3": {"Hf": 12.5, "Zr": 13.8, "Co": 12.9, "Si": 15.4}}, "ground_state": {"method": "r²SCAN", "program": "our DFT code", "energy_above_hull_meV_per_atom": 16, "magnetic_order": "ferromagnetic"}, "repeats": [{"of": "Bader's analysis", "report": ["The program critic2 divided VASP's r²SCAN density of our DFT code's structure among the atoms by Bader's method.", "Bader charges, in e, as each element's mean: Hf +1.62, Zr +1.53, Co −0.61 and Si −0.58.", "Where an element's atoms differ, their charges by site are: Si1 −0.96 and Si2 −0.20."]}], "run_times": {"this_property": ["Our DFT code, r²SCAN single point with Bader charges (11 atoms, 768 k-points, spin-polarised): 53 s on 16 vCPUs (AMD EPYC)."]}}